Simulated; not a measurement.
{"formula": "Yb2SiS4", "space_group": "P2_1/m", "property": "Bader charges", "method": {"name": "r²SCAN, with Bader's analysis of the density", "program": "our DFT code", "known_error": "In our tests on over 100 crystals, our DFT code's and VASP's mean charges of an element differed by 0.01 e in the median, and by about 0.3 e at most, in perchlorates, where our DFT code's match a calculation with all the electrons."}, "notes": ["A Bader charge is not an oxidation state: in a salt it's usually smaller, and in an alloy it also counts how the atoms share the space.", "Our own script averages the atoms' charges, and gives any maximum of the density on a bond between two like atoms of a non-metal or metalloid to those atoms.", "The values leave out spin–orbit coupling.", "The remaining notes are on the crystal's structure and ground state.", "r²SCAN binds trivalent Yb too weakly, by about 0.6 eV for each Yb atom beyond its usual error, and divalent YbCl₂ by 0.4, in our tests against measurement.", "r²SCAN puts ytterbium's filled 4f states too high, so the real gap may be much wider than r²SCAN's.", "With spin–orbit coupling a gap in r²SCAN is usually too narrow, so it needn't be nearer the real one than the gap without."], "caution": "The crystal's structure or ground state is in some doubt; see the notes after the results.", "values": {"mean_charges_e": {"Yb": 1.56, "Si": 2.69, "S": -1.46}, "mean_basin_volumes_Å3": {"Yb": 16.4, "Si": 5.4, "S": 28.2}}, "structure": {"cell": {"a": 6.386, "b": 6.53, "c": 7.602, "beta": 107.46}, "sites": [["Yb", "2e", 0.2199, 0.25, 0.0538], ["Yb", "2e", 0.2515, 0.25, 0.563], ["Si", "2e", 0.7621, 0.25, 0.1939], ["S", "2e", 0.5718, 0.25, 0.3783], ["S", "2e", 0.5821, 0.25, 0.9119], ["S", "4f", 0.0118, 0.5015, 0.7463]], "relaxed_in": "r²SCAN", "starting_structure": "a calculated one from the Open Quantum Materials Database"}, "ground_state": {"method": "r²SCAN", "program": "our DFT code", "energy_above_hull_meV_per_atom": 62, "magnetic_order": "none"}, "notes_on_the_results": {"notes": ["The remaining notes are on the crystal's structure and ground state.", "Another structure of this formula, one built by analogy with a form of Ca₂SiS₄, in space group Pnma, lies 54 meV per atom below the crystal.", "Spin–orbit coupling takes the ground state's density of states at the Fermi level from 0.00 to 5.66 per eV per atom."]}, "run_times": {"this_property": ["Our DFT code, r²SCAN single point with Bader charges (14 atoms, 120 k-points): 53 s on 4 vCPUs (Intel Xeon)."]}}